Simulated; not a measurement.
{"formula": "Ba3Ti3O6(BO3)2", "space_group": "P-62m", "property": "piezoelectric response", "method": {"name": "r²SCAN, from the Berry phases and stresses of strained cells, the Born charges and the vibrations at Γ, at 0 K", "program": "dft", "known_error": "In our tests of r²SCAN on three crystals like wurtzite, d₃₃ was 2 to 20% from the measured one, and a soft crystal's coefficients, or those whose electrons' and atoms' parts largely cancel, can be much further off."}, "notes": ["The remaining notes are on the crystal's structure and ground state.", "The gap in r²SCAN is typically 20 to 30% too narrow, by our tests."], "structure": {"cell": {"a": 8.8, "c": 3.814}, "sites": [["Ba", "3f", 0.4041, 0, 0], ["Ti", "3g", 0.7657, 0, 0.5], ["B", "2d", "1/3", "2/3", 0.5], ["O", "3f", 0.7363, 0, 0], ["O", "3g", 0.1855, 0, 0.5], ["O", "6k", 0.1858, 0.6813, 0.5]], "relaxed_in": "r²SCAN", "starting_structure": "a measured one from the Crystallography Open Database"}, "values": {"largest_longitudinal_e_C_per_m2": null, "largest_longitudinal_d_pC_per_N": null, "largest_shear_d_pC_per_N": null, "size_of_hydrostatic_d_pC_per_N": null, "largest_longitudinal_g_mV_m_per_N": null, "largest_thickness_coupling_k2_percent": null, "largest_shear_thickness_coupling_k2_percent": null, "largest_clamped_film_e31f_C_per_m2": null, "largest_harvesting_figure_GPa": null, "e_C_per_m2": null, "d_pC_per_N": null}, "ground_state": {"method": "r²SCAN", "program": "dft", "energy_above_hull_meV_per_atom": 14, "magnetic_order": "none"}, "notes_on_the_results": {"notes": ["No reliable coefficients were found. A vibration at Γ is imaginary, at 157i cm⁻¹, so in r²SCAN the crystal would distort, unless zero-point motion or heat holds it. The response to a strain is given only at a minimum. That vibration's kinetic energy is 62% Ti and 35% O. Moving the atoms along the vibration at 157i cm⁻¹ would lower the space group to P31m."]}, "run_times": {"this_property": ["r²SCAN DFPT Γ-point phonons, permittivity and Born charges with their ground state (20 atoms, 63 k-points, 63-point k-mesh for the density and further k-points of its own for the field's response): 2.0 min on 4 vCPUs (AMD EPYC 9R45)."]}}